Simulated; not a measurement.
{"formula": "SrZn(CO3)2", "space_group": "R-3", "property": "Seebeck coefficient against doping and temperature", "of": {"carriers": "electrons"}, "method": {"name": "Boltzmann equation at a constant relaxation time, on r²SCAN's bands with spin–orbit coupling", "program": "The DFT code and BoltzTraP2 26.3.1", "known_error": "In our only tests with gaps over 1 eV in r²SCAN, on three oxides and TiCoSb, whose gaps reach 2.2 eV, it fell short of all 14 measured coefficients, typically by a third."}, "notes": ["BoltzTraP2 interpolated the bands from 247 k-points that symmetry leaves distinct, and misses further points near the edges by about 1 meV.", "Each mass is that of one parabolic band with as many electrons and the same conductivity or Seebeck coefficient.", "The values without an axis are for grains of all orientations side by side.", "While one sign of carrier conducts, the coefficient depends on how the relaxation time changes with energy, and not on its length. The second set of values has scattering in proportion to the density of states, which in doped crystals missed measurements by more, nearly always falling short, and sometimes had the wrong sign.", "The highest power factor is sought among the dopings of 10¹⁷ to 10²¹ per cm³ that give the coefficient the carriers' own sign, and leave the Fermi level within 0.5 eV of the gap.", "Doping only moves the Fermi level in the static crystal's bands, which is crude at 10²¹ per cm³. Phonon drag and polarons are left out, and whether the crystal can be so doped or so heated isn't calculated.", "The remaining notes are on the crystal's structure and ground state.", "The gap in r²SCAN is typically 20 to 30% too narrow, by our tests."], "values": {"net_doping_per_cm3": [1e+18, 1e+19, 1e+20, 1e+21], "seebeck_coefficient_microvolt_per_K": {"300 K": [-496, -300, -125, -33], "600 K": [-587, -389, -200, -63], "900 K": [-640, -442, -249, -89]}, "seebeck_coefficient_with_scattering_by_density_of_states_microvolt_per_K": {"300 K": [-445, -252, -90, -13], "600 K": [-536, -339, -155, -33], "900 K": [-588, -390, -199, -53]}, "seebeck_coefficient_by_axis_microvolt_per_K": {"a": {"300 K": [-496, -300, -126, -35], "600 K": [-588, -390, -202, -66], "900 K": [-643, -445, -252, -93]}, "c": {"300 K": [-494, -298, -123, -20], "600 K": [-581, -383, -193, -40], "900 K": [-626, -428, -234, -60]}}, "conductivity_over_relaxation_time_1e18_per_ohm_m_s": {"300 K": [0.03, 0.3, 2.9, 25], "600 K": [0.029, 0.29, 2.8, 25], "900 K": [0.028, 0.28, 2.7, 24]}, "conductivity_over_relaxation_time_by_axis_1e18_per_ohm_m_s": {"a": {"300 K": [0.037, 0.37, 3.7, 33], "600 K": [0.036, 0.36, 3.6, 33], "900 K": [0.035, 0.35, 3.5, 32]}, "c": {"300 K": [0.015, 0.14, 1.4, 10], "600 K": [0.014, 0.14, 1.3, 9.7], "900 K": [0.013, 0.13, 1.2, 8.9]}}, "fermi_level_above_the_conduction_band_bottom_eV": {"300 K": [-0.08, -0.02, 0.07, 0.33], "600 K": [-0.22, -0.1, 0.04, 0.32], "900 K": [-0.38, -0.2, -0.01, 0.31]}, "conductivity_mass_in_electron_masses": {"300 K": [0.95, 0.95, 0.97, 1.1], "600 K": [0.98, 0.98, 1.0, 1.1], "900 K": [1.0, 1.0, 1.0, 1.2]}, "seebeck_mass_in_electron_masses": {"300 K": [1.0, 1.0, 1.0, 1.1], "600 K": [1.0, 1.0, 1.0, 1.1], "900 K": [1.0, 1.0, 1.0, 1.0]}, "highest_power_factor_over_relaxation_time_1e10_W_per_m_K2_s": {"300 K": 4.6, "600 K": 13, "900 K": 22}, "doping_at_that_power_factor_per_cm3": {"300 K": 9e+19, "600 K": 3e+20, "900 K": 4e+20}, "seebeck_coefficient_at_that_power_factor_microvolt_per_K": {"300 K": -130, "600 K": -135, "900 K": -143}, "gap_of_these_bands_eV": 4.72}, "structure": {"cell": {"a": 4.907, "c": 16.633}, "sites": [["Sr", "3a", 0, 0, 0], ["Zn", "3b", 0, 0, 0.5], ["C", "6c", 0, 0, 0.239], ["O", "18f", 0.0503, 0.2836, 0.241]], "relaxed_in": "r²SCAN", "starting_structure": "a calculated one, made by putting other elements into a structure from the Materials Project or the Crystallography Open Database and relaxing it with the learned potential PET-OMat"}, "ground_state": {"method": "r²SCAN", "program": "dft", "energy_above_hull_meV_per_atom": 23, "magnetic_order": "none"}, "notes_on_the_results": {"notes": ["The bands have a gap of 4.72 eV, against a gap of 4.72 eV without spin–orbit coupling.", "Within 0.3 eV of their bottom, the conduction bands have minima at the zone-boundary point k = (0, 0, 1.5) (one valley). Here k is in the reciprocal axes of the conventional cell. Valleys with a barrier of under 15 meV between them count as one."]}, "run_times": {"this_property": ["r²SCAN+SOC single point with band energies, 2 runs (10 atoms, 81 k-points): 11 s (bands at 74 k-points) and 14 s (bands at 213 k-points) on 16 vCPUs (Intel Xeon).", "BoltzTraP2, band interpolation and Boltzmann transport (10 atoms, 8 bands, 247 irreducible k-points): 9 s on 4 vCPUs (Intel Xeon).", "BoltzTraP2, band interpolation and search for valleys (10 atoms, 8 bands, 247 irreducible k-points): 2 s on 4 vCPUs (Intel Xeon).", "Together these used 7.4 vCPU-minutes."]}}